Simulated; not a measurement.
{"formula": "LaAu3Al2", "space_group": "Cmcm", "property": "Bader charges", "method": {"name": "r²SCAN, with Bader's analysis of the density", "program": "our DFT code", "known_error": "In our tests on over 100 crystals, our DFT code's and VASP's mean charges of an element differed by 0.01 e in the median, and by about 0.3 e at most, in perchlorates, where our DFT code's match a calculation with all the electrons."}, "notes": ["Sites are numbered by element in the order of the structure's list, and are given only where an element's atoms differ by 0.05 e or more.", "A Bader charge is not an oxidation state: in a salt it's usually smaller, and in an alloy it also counts how the atoms share the space.", "Our own script averages the atoms' charges, and gives any maximum of the density on a bond between two like atoms of a non-metal or metalloid to those atoms.", "Electrons between the atoms, as in an electride, count as an atom's unless the density has a maximum there.", "The values leave out spin–orbit coupling."], "caution": "The crystal's structure or ground state is in some doubt; see the notes after the results.", "structure": {"cell": {"a": 10.43, "b": 8.604, "c": 5.475}, "sites": [["La", "4c", 0, 0.1905, 0.25], ["Au", "4c", 0, 0.5642, 0.25], ["Au", "8g", 0.1839, 0.7945, 0.25], ["Al", "8e", 0.2927, 0, 0]], "relaxed_in": "r²SCAN", "starting_structure": "a calculated one from the Open Quantum Materials Database"}, "values": {"mean_charges_e": {"La": 1.69, "Au": -1.8, "Al": 1.85}, "charges_of_unlike_sites_e": {"Au1": -1.74, "Au2": -1.83}, "mean_basin_volumes_Å3": {"La": 23.4, "Au": 28.3, "Al": 7.3}}, "ground_state": {"method": "r²SCAN", "program": "our DFT code", "energy_above_hull_meV_per_atom": 16, "magnetic_order": "none"}, "notes_on_the_results": {"notes": ["The remaining notes are on the crystal's structure and ground state.", "The crystal lies 16 meV per atom above another structure of this formula, one built by analogy with a form of SrAu₃Al₂, in space group Pnma."]}, "run_times": {"this_property": ["Our DFT code, r²SCAN single point with Bader charges (12 atoms, 360 k-points): 18 s on 16 vCPUs (AMD EPYC)."]}}